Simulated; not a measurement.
{"material": "amorphous Al₀.₇Y₀.₃O₁.₅ on SiGe", "family": "amorphous insulators on silicon, germanium and other cubic channels", "design": {"channel": "SiGe", "host": "Al", "guest": "Y", "share": 0.3, "nitrogen": 0}, "what": "one periodic stack of amorphous Al₀.₇Y₀.₃O₁.₅ and SiGe(001), with two interfaces", "formula": "Al38Y16Ge44O97Si44", "method": "A stack is periodic, with two abrupt interfaces on SiGe(001), and has no native oxide, interlayer, hydrogen or fixed charge. The insulator has just enough extra anions to take the electrons of the faces' cut bonds. The channel is an unstrained, ordered cell of eight atoms, and not a random alloy. The insulator was melted and quenched between the faces by the learned potential PET-MAD, with every mass set to 25 u, under restraints that keep the channel whole, its back bonds free of anions, the anions apart and the film unpolarised. Then r²SCAN relaxed it for up to about eight steps at one k-point, with the channel's inner planes held, and lined up the two sides by the potentials at their atoms. The insulator's edges are medians over 6 cells of the glass alone, which PET-MAD quenched and r²SCAN relaxed. They are from PBE0 with 1/ε∞ of exact exchange, in one snapshot of PET-MAD's zero-point and 300 K vibrations. The channel's edges are HSE06's at r²SCAN's lattice, with the valence edge raised as spin–orbit coupling raises r²SCAN's. The code is our DFT code, but for the channel's lattice and spin–orbit shift and the glass's ε∞, which are VASP's.", "check_against_measurements": {"summary": "This method failed its check, against internal photoemission from one group on 12 channels and photoemission from seven groups on silicon. Between channels, a change in the insulator's conduction edge over the channel's valence edge was 0.68 eV off (root mean square), where 0.5 was allowed and predicting no change gives 0.70. A change of insulator was 0.69 eV off for electrons, against 0.64, and 0.87 for holes, against 0.92. Without silica, both were about twice as far off as predicting no change. Against internal photoemission, the conduction edges of insulators other than silica lay 0.5 eV too low on silicon, on average, and 0.5 eV too high on germanium. Barriers for holes were 0.7 eV too high on average, and Al₂O₃'s and HfO₂'s on silicon 0.9 to 2.3 eV too high. Nine of the alloy channels weren't compared, SiGe among them. The channel's gap, which the barrier for electrons subtracts, is unchecked, as are the density, the permittivity and the bonds.", "properties": {}}, "caveats": ["The potential feels no long-range field, and it sets where the ions near the interface end up, and so the interface's dipole. Melting eight pairs again in r²SCAN moved their mean barriers by up to 0.7 eV, and the standard errors leave that out.", "A stack has a gap if r²SCAN gives it over 0.3 eV at its one k-point. The others are averaged in, and the mean is unsound if they are the majority.", "By our own rule, a cell is partly crystallised if its cations' strongest Bragg peak is over half a perfect crystal's. Glassy ones have 0.15 to 0.4 of it, and some lie between.", "The hybrid's gaps of these glasses can miss those of real films by about 2 eV either way. Silica's is 9.9 eV against a measured 8.9 (Afanas'ev and Stesmans, 2000)."], "this_stack": {"electron_barrier_ev": 2.042, "hole_barrier_ev": 3.66, "r2scan_gap_at_one_k_point_ev": 1.01}, "mean_of_all_stacks": {"electron_barrier_ev": 2.114, "hole_barrier_ev": 3.586, "percent_with_a_gap": 90.0}, "partly_crystallised": false, "strongest_bragg_peak_of_the_cations": 0.202, "mean_atom_of_the_channel_faces": {"bonds_to_insulator_anions": 2.062, "bonds_to_insulator_cations": 0.062, "bonds_along_the_face": 0.0, "share_with_under_four_bonds": 0.0}, "largest_force_left_ev_angstrom": 0.036, "quench_ps": 13.8, "structure_from_learned_potential": {"lattice_angstrom": [[11.106, 0.0, 0.0], [0.0, 11.106, 0.0], [0.0, 0.0, 32.186]], "sites_fractional": [["Si", 0.9957, 0.9759, 0.433], ["Ge", 0.2858, 0.2772, 0.4307], ["Si", 0.012, 0.5241, 0.4411], ["Ge", 0.2369, 0.7233, 0.4326], ["Si", 0.5408, 0.0289, 0.4302], ["Ge", 0.7394, 0.2473, 0.4237], ["Si", 0.4925, 0.483, 0.4363], ["Ge", 0.7687, 0.7799, 0.4322], ["Si", 0.122, 0.384, 0.3942], ["Ge", 0.3947, 0.1323, 0.3882], ["Si", 0.13, 0.8715, 0.3894], ["Ge", 0.3857, 0.6181, 0.3904], ["Si", 0.6157, 0.3839, 0.3863], ["Ge", 0.8933, 0.1245, 0.3885], ["Si", 0.6255, 0.8811, 0.3874], ["Ge", 0.8837, 0.6268, 0.3918], ["Si", 0.0118, 0.2555, 0.3469], ["Ge", 0.253, 0.0053, 0.3475], ["Si", 0.0043, 0.7508, 0.346], ["Ge", 0.2472, 0.5015, 0.3469], ["Si", 0.5069, 0.254, 0.3428], ["Ge", 0.7535, 0.0047, 0.3451], ["Si", 0.504, 0.7497, 0.3466], ["Ge", 0.7506, 0.5073, 0.3467], ["Si", 0.1223, 0.125, 0.3019], ["Ge", 0.3778, 0.375, 0.3019], ["Si", 0.1223, 0.625, 0.3019], ["Ge", 0.3778, 0.875, 0.3019], ["Si", 0.6223, 0.125, 0.3019], ["Ge", 0.8778, 0.375, 0.3019], ["Si", 0.6223, 0.625, 0.3019], ["Ge", 0.8778, 0.875, 0.3019], ["Si", 0.0027, 0.0, 0.2588], ["Ge", 0.2472, 0.25, 0.2588], ["Si", 0.0027, 0.5, 0.2588], ["Ge", 0.2472, 0.75, 0.2588], ["Si", 0.5027, 0.0, 0.2588], ["Ge", 0.7472, 0.25, 0.2588], ["Si", 0.5027, 0.5, 0.2588], ["Ge", 0.7472, 0.75, 0.2588], ["Si", 0.1223, 0.375, 0.2157], ["Ge", 0.3778, 0.125, 0.2157], ["Si", 0.1223, 0.875, 0.2157], ["Ge", 0.3778, 0.625, 0.2157], ["Si", 0.6223, 0.375, 0.2157], ["Ge", 0.8778, 0.125, 0.2157], ["Si", 0.6223, 0.875, 0.2157], ["Ge", 0.8778, 0.625, 0.2157], ["Si", 0.0027, 0.25, 0.1725], ["Ge", 0.2472, 0.0, 0.1725], ["Si", 0.0027, 0.75, 0.1725], ["Ge", 0.2472, 0.5, 0.1725], ["Si", 0.5027, 0.25, 0.1725], ["Ge", 0.7472, 0.0, 0.1725], ["Si", 0.5027, 0.75, 0.1725], ["Ge", 0.7472, 0.5, 0.1725], ["Si", 0.1223, 0.125, 0.1294], ["Ge", 0.3778, 0.375, 0.1294], ["Si", 0.1223, 0.625, 0.1294], ["Ge", 0.3778, 0.875, 0.1294], ["Si", 0.6223, 0.125, 0.1294], ["Ge", 0.8778, 0.375, 0.1294], ["Si", 0.6223, 0.625, 0.1294], ["Ge", 0.8778, 0.875, 0.1294], ["Si", 0.0026, 0.0033, 0.0848], ["Ge", 0.2481, 0.2499, 0.0846], ["Si", 0.01, 0.5012, 0.0873], ["Ge", 0.2458, 0.7507, 0.0861], ["Si", 0.5032, 0.0014, 0.0862], ["Ge", 0.7469, 0.2483, 0.0851], ["Si", 0.499, 0.5021, 0.0847], ["Ge", 0.746, 0.7524, 0.0866], ["Si", 0.1303, 0.387, 0.041], ["Ge", 0.4048, 0.151, 0.044], ["Si", 0.1312, 0.8849, 0.0425], ["Ge", 0.3818, 0.6358, 0.0411], ["Si", 0.6184, 0.3759, 0.0424], ["Ge", 0.885, 0.1313, 0.0402], ["Si", 0.6223, 0.8732, 0.0422], ["Ge", 0.9003, 0.6457, 0.0484], ["Si", 0.9802, 0.2937, 0.0017], ["Ge", 0.2876, 0.0008, 0.0067], ["Si", 0.0306, 0.7467, 0.9991], ["Ge", 0.2441, 0.5367, 0.9911], ["Si", 0.5616, 0.2421, 0.9866], ["Ge", 0.7383, 0.0096, 1.0], ["Si", 0.4813, 0.7763, 0.9969], ["Ge", 0.775, 0.5037, 0.0145], ["O", 0.8418, 0.295, 0.8333], ["O", 0.7879, 0.4435, 0.602], ["O", 0.7723, 0.9577, 0.9494], ["O", 0.2759, 0.7588, 0.89], ["O", 0.6298, 0.7262, 0.7941], ["O", 0.5198, 0.9243, 0.7562], ["O", 0.5969, 0.2683, 0.8624], ["O", 0.7496, 0.5602, 0.9623], ["O", 0.3448, 0.7415, 0.7896], ["O", 0.1135, 0.6267, 0.4508], ["Al", 0.7151, 0.3709, 0.8514], ["Al", 0.6945, 0.4328, 0.9341], ["O", 0.247, 0.9727, 0.7749], ["O", 0.9246, 0.2981, 0.7557], ["Y", 0.6954, 0.6747, 0.7262], ["Y", 0.3488, 0.9342, 0.9091], ["O", 0.1965, 0.0071, 0.8701], ["O", 0.5046, 0.6663, 0.5453], ["Al", 0.0288, 0.2194, 0.58], ["Al", 0.5713, 0.227, 0.5596], ["Al", 0.0965, 0.9211, 0.7761], ["O", 0.8701, 0.3865, 0.9939], ["O", 0.8519, 0.0845, 0.7229], ["O", 0.3172, 0.3124, 0.5959], ["O", 0.2295, 0.5684, 0.561], ["O", 0.4224, 0.1375, 0.8193], ["O", 0.8012, 0.8556, 0.7647], ["O", 0.0976, 0.6888, 0.7094], ["Al", 0.3815, 0.8944, 0.7845], ["O", 0.5862, 0.7726, 0.624], ["O", 0.6373, 0.3689, 0.681], ["Al", 0.5438, 0.9561, 0.7013], ["Al", 0.6916, 0.9829, 0.5647], ["O", 0.0841, 0.3538, 0.6018], ["Y", 0.8991, 0.7722, 0.5374], ["Al", 0.4648, 0.5951, 0.92], ["O", 0.3857, 0.8824, 0.9816], ["O", 0.4494, 0.2433, 0.9534], ["O", 0.2474, 0.1904, 0.4732], ["Y", 0.2336, 0.7669, 0.5429], ["O", 0.4336, 0.8986, 0.8387], ["O", 0.8264, 0.5765, 0.7585], ["O", 0.9407, 0.4899, 0.4823], ["O", 0.2839, 0.9737, 0.5224], ["O", 0.6578, 0.1133, 0.4419], ["O", 0.3514, 0.8108, 0.5966], ["Al", 0.1045, 0.5161, 0.5908], ["Al", 0.715, 0.3444, 0.6335], ["O", 0.1704, 0.2772, 0.6862], ["O", 0.2418, 0.0405, 0.9553], ["Al", 0.597, 0.2538, 0.7176], ["O", 0.1674, 0.5197, 0.642], ["O", 0.5168, 0.5067, 0.625], ["Y", 0.973, 0.2389, 0.6918], ["O", 0.4122, 0.926, 0.6765], ["Y", 0.2248, 0.1477, 0.8123], ["O", 0.5367, 0.5973, 0.6974], ["O", 0.8943, 0.8425, 0.6731], ["O", 0.7152, 0.983, 0.6199], ["O", 0.6776, 0.8667, 0.6942], ["Al", 0.8186, 0.6013, 0.6], ["Al", 0.31, 0.9109, 0.6377], ["O", 0.1503, 0.8791, 0.6476], ["O", 0.073, 0.8705, 0.5635], ["O", 0.3501, 0.3936, 0.6712], ["Al", 0.1136, 0.5403, 0.6922], ["O", 0.5126, 0.7099, 0.9537], ["O", 0.5064, 0.0639, 0.8971], ["O", 0.9546, 0.794, 0.9583], ["O", 0.8155, 0.767, 0.5956], ["O", 0.0742, 0.7811, 0.8], ["O", 0.9853, 0.0408, 0.906], ["O", 0.0428, 0.0381, 0.477], ["O", 0.9717, 0.594, 0.5796], ["Y", 0.1867, 0.6203, 0.78], ["O", 0.4344, 0.1451, 0.5502], ["Al", 0.3643, 0.7187, 0.844], ["Al", 0.0521, 0.8205, 0.6853], ["Al", 0.588, 0.6308, 0.646], ["O", 0.5523, 0.4705, 0.9186], ["O", 0.5714, 0.5458, 0.4722], ["Al", 0.5468, 0.2149, 0.9103], ["O", 0.4885, 0.9826, 0.473], ["O", 0.9112, 0.243, 0.5452], ["O", 0.5454, 0.9198, 0.5542], ["Al", 0.6295, 0.6432, 0.5106], ["Y", 0.841, 0.1121, 0.502], ["O", 0.8008, 0.4406, 0.8932], ["Al", 0.6266, 0.6241, 0.8368], ["O", 0.5972, 0.1097, 0.6906], ["Y", 0.8785, 0.6381, 0.9132], ["O", 0.2185, 0.493, 0.7309], ["O", 0.0516, 0.5657, 0.8932], ["O", 0.7701, 0.6602, 0.8583], ["O", 0.8097, 0.2279, 0.6531], ["Y", 0.4194, 0.4764, 0.567], ["O", 0.1527, 0.159, 0.55], ["O", 0.0218, 0.0251, 0.8107], ["O", 0.2914, 0.7619, 0.4806], ["O", 0.9822, 0.4557, 0.7011], ["O", 0.8872, 0.8876, 0.4506], ["Y", 0.4855, 0.3157, 0.7994], ["Al", 0.7498, 0.8252, 0.642], ["Al", 0.5242, 0.0384, 0.8434], ["O", 0.8187, 0.9455, 0.5366], ["O", 0.7462, 0.6393, 0.6548], ["Al", 0.9046, 0.9183, 0.9254], ["Al", 0.2955, 0.1654, 0.5774], ["Al", 0.1809, 0.0808, 0.5027], ["O", 0.665, 0.2787, 0.9476], ["O", 0.0374, 0.2685, 0.9573], ["Al", 0.863, 0.9301, 0.719], ["O", 0.7815, 0.2883, 0.4745], ["O", 0.4953, 0.657, 0.8677], ["Al", 0.9317, 0.4566, 0.7532], ["Al", 0.0421, 0.9597, 0.8614], ["O", 0.6466, 0.2337, 0.7681], ["O", 0.1356, 0.2661, 0.8602], ["O", 0.6251, 0.4719, 0.8217], ["O", 0.9409, 0.8364, 0.8771], ["O", 0.6658, 0.0052, 0.8207], ["Y", 0.893, 0.7078, 0.8068], ["Al", 0.2043, 0.6121, 0.8933], ["Y", 0.8198, 0.1537, 0.7869], ["O", 0.0158, 0.1032, 0.6173], ["O", 0.6087, 0.1047, 0.9945], ["O", 0.1233, 0.6453, 0.9806], ["O", 0.2839, 0.292, 0.774], ["Al", 0.1037, 0.9784, 0.6042], ["O", 0.304, 0.5535, 0.9344], ["O", 0.4691, 0.3476, 0.7306], ["O", 0.6168, 0.2271, 0.6126], ["Al", 0.6944, 0.1204, 0.6455], ["O", 0.72, 0.7505, 0.4838], ["Al", 0.6522, 0.8827, 0.7873], ["Al", 0.4993, 0.7885, 0.5802], ["Al", 0.2865, 0.3488, 0.7218], ["O", 0.0284, 0.9212, 0.7278], ["Y", 0.8086, 0.4111, 0.5281], ["Al", 0.4923, 0.4476, 0.6809], ["Y", 0.135, 0.16, 0.9173], ["Al", 0.4385, 0.0044, 0.5226], ["O", 0.2615, 0.0401, 0.6094], ["O", 0.391, 0.3881, 0.4537], ["O", 0.2651, 0.5805, 0.8432], ["O", 0.5759, 0.3744, 0.5433], ["O", 0.7515, 0.6006, 0.5436], ["O", 0.6744, 0.1235, 0.5399], ["Al", 0.2224, 0.3587, 0.6396], ["O", 0.0136, 0.5171, 0.7987], ["Y", 0.998, 0.3982, 0.8542]]}, "structure_after_r2scan": {"lattice_angstrom": [[11.106, 0.0, 0.0], [0.0, 11.106, 0.0], [0.0, 0.0, 32.186]], "sites_fractional": [["Si", 0.9795, 0.9719, 0.4314], ["Ge", 0.2742, 0.2698, 0.4292], ["Si", 0.0111, 0.524, 0.4387], ["Ge", 0.2356, 0.7214, 0.4323], ["Si", 0.532, 0.0244, 0.4291], ["Ge", 0.7318, 0.2412, 0.4238], ["Si", 0.4819, 0.4728, 0.4329], ["Ge", 0.7565, 0.7715, 0.4312], ["Si", 0.1179, 0.3808, 0.3934], ["Ge", 0.3881, 0.1301, 0.3874], ["Si", 0.1247, 0.8699, 0.3909], ["Ge", 0.3799, 0.6166, 0.3892], ["Si", 0.6122, 0.3764, 0.3854], ["Ge", 0.8849, 0.1231, 0.3877], ["Si", 0.6179, 0.876, 0.387], ["Ge", 0.8776, 0.6249, 0.3914], ["Si", 0.0073, 0.2533, 0.3463], ["Ge", 0.2488, 0.0012, 0.3472], ["Si", 0.0015, 0.7489, 0.346], ["Ge", 0.2441, 0.4978, 0.3459], ["Si", 0.5025, 0.2494, 0.342], ["Ge", 0.7481, 0.0001, 0.3448], ["Si", 0.4995, 0.7464, 0.3455], ["Ge", 0.7476, 0.5028, 0.3462], ["Si", 0.1223, 0.125, 0.3019], ["Ge", 0.3778, 0.375, 0.3019], ["Si", 0.1223, 0.625, 0.3019], ["Ge", 0.3778, 0.875, 0.3019], ["Si", 0.6223, 0.125, 0.3019], ["Ge", 0.8778, 0.375, 0.3019], ["Si", 0.6223, 0.625, 0.3019], ["Ge", 0.8778, 0.875, 0.3019], ["Si", 0.0027, 0.0, 0.2588], ["Ge", 0.2472, 0.25, 0.2588], ["Si", 0.0027, 0.5, 0.2588], ["Ge", 0.2472, 0.75, 0.2588], ["Si", 0.5027, 0.0, 0.2588], ["Ge", 0.7472, 0.25, 0.2588], ["Si", 0.5027, 0.5, 0.2588], ["Ge", 0.7472, 0.75, 0.2588], ["Si", 0.1223, 0.375, 0.2157], ["Ge", 0.3778, 0.125, 0.2157], ["Si", 0.1223, 0.875, 0.2157], ["Ge", 0.3778, 0.625, 0.2157], ["Si", 0.6223, 0.375, 0.2157], ["Ge", 0.8778, 0.125, 0.2157], ["Si", 0.6223, 0.875, 0.2157], ["Ge", 0.8778, 0.625, 0.2157], ["Si", 0.0027, 0.25, 0.1725], ["Ge", 0.2472, 0.0, 0.1725], ["Si", 0.0027, 0.75, 0.1725], ["Ge", 0.2472, 0.5, 0.1725], ["Si", 0.5027, 0.25, 0.1725], ["Ge", 0.7472, 0.0, 0.1725], ["Si", 0.5027, 0.75, 0.1725], ["Ge", 0.7472, 0.5, 0.1725], ["Si", 0.1223, 0.125, 0.1294], ["Ge", 0.3778, 0.375, 0.1294], ["Si", 0.1223, 0.625, 0.1294], ["Ge", 0.3778, 0.875, 0.1294], ["Si", 0.6223, 0.125, 0.1294], ["Ge", 0.8778, 0.375, 0.1294], ["Si", 0.6223, 0.625, 0.1294], ["Ge", 0.8778, 0.875, 0.1294], ["Si", 0.0007, 0.0029, 0.0851], ["Ge", 0.2474, 0.2504, 0.0849], ["Si", 0.0087, 0.5014, 0.0873], ["Ge", 0.2453, 0.7492, 0.0862], ["Si", 0.5019, 0.0004, 0.0859], ["Ge", 0.7466, 0.2472, 0.0847], ["Si", 0.4994, 0.4989, 0.0847], ["Ge", 0.7457, 0.751, 0.087], ["Si", 0.1256, 0.3821, 0.0408], ["Ge", 0.3969, 0.1452, 0.0426], ["Si", 0.1249, 0.8796, 0.0427], ["Ge", 0.3792, 0.6301, 0.0415], ["Si", 0.6147, 0.3708, 0.041], ["Ge", 0.8818, 0.127, 0.0391], ["Si", 0.6189, 0.8672, 0.0423], ["Ge", 0.8941, 0.6401, 0.0478], ["Si", 0.9774, 0.2884, 0.0007], ["Ge", 0.2797, 0.9931, 0.0068], ["Si", 0.0231, 0.7408, 0.9998], ["Ge", 0.2354, 0.5341, 0.9933], ["Si", 0.5465, 0.2304, 0.9876], ["Ge", 0.7318, 0.0034, 0.0005], ["Si", 0.4761, 0.7702, 0.9972], ["Ge", 0.7723, 0.496, 0.0138], ["O", 0.8232, 0.2785, 0.8326], ["O", 0.7582, 0.4218, 0.5997], ["O", 0.762, 0.9513, 0.9497], ["O", 0.2607, 0.7408, 0.8908], ["O", 0.6113, 0.7064, 0.7932], ["O", 0.4979, 0.902, 0.7546], ["O", 0.5815, 0.2496, 0.8628], ["O", 0.7419, 0.5498, 0.9615], ["O", 0.3256, 0.7188, 0.79], ["O", 0.1079, 0.6297, 0.4506], ["Al", 0.6975, 0.3541, 0.8517], ["Al", 0.6827, 0.4195, 0.9351], ["O", 0.2294, 0.9496, 0.7743], ["O", 0.899, 0.2789, 0.7545], ["Y", 0.6731, 0.6533, 0.7241], ["Y", 0.3369, 0.9151, 0.91], ["O", 0.1839, 0.9889, 0.8705], ["O", 0.4854, 0.642, 0.5431], ["Al", 0.0079, 0.1948, 0.5787], ["Al", 0.5415, 0.2056, 0.5579], ["Al", 0.0791, 0.898, 0.7755], ["O", 0.8671, 0.3802, 0.9921], ["O", 0.8315, 0.0663, 0.7225], ["O", 0.292, 0.2869, 0.597], ["O", 0.2001, 0.5451, 0.5593], ["O", 0.4042, 0.1193, 0.8201], ["O", 0.7799, 0.8364, 0.7625], ["O", 0.0725, 0.6674, 0.7085], ["Al", 0.3629, 0.8711, 0.7841], ["O", 0.5632, 0.7477, 0.6206], ["O", 0.6127, 0.3444, 0.6794], ["Al", 0.5178, 0.9317, 0.6992], ["Al", 0.6637, 0.9637, 0.5623], ["O", 0.0588, 0.3285, 0.6027], ["Y", 0.8738, 0.7547, 0.536], ["Al", 0.4522, 0.5848, 0.9211], ["O", 0.3798, 0.8763, 0.9832], ["O", 0.4382, 0.2266, 0.9524], ["O", 0.2317, 0.1837, 0.4717], ["Y", 0.2102, 0.7401, 0.5387], ["O", 0.4165, 0.8788, 0.8379], ["O", 0.805, 0.557, 0.7572], ["O", 0.9424, 0.4862, 0.4804], ["O", 0.257, 0.9545, 0.5166], ["O", 0.6506, 0.1057, 0.4424], ["O", 0.3261, 0.7847, 0.5934], ["Al", 0.0802, 0.4906, 0.5906], ["Al", 0.688, 0.3212, 0.6311], ["O", 0.1458, 0.2542, 0.6866], ["O", 0.2322, 0.0259, 0.955], ["Al", 0.5731, 0.2301, 0.7161], ["O", 0.1435, 0.4963, 0.6415], ["O", 0.4916, 0.4839, 0.6246], ["Y", 0.9466, 0.2225, 0.6907], ["O", 0.3863, 0.902, 0.674], ["Y", 0.2066, 0.1258, 0.8119], ["O", 0.5134, 0.5749, 0.6967], ["O", 0.8693, 0.8236, 0.673], ["O", 0.6879, 0.9604, 0.6176], ["O", 0.6475, 0.8397, 0.6913], ["Al", 0.7926, 0.5788, 0.5988], ["Al", 0.2846, 0.8836, 0.6352], ["O", 0.1246, 0.852, 0.6451], ["O", 0.0497, 0.8434, 0.5605], ["O", 0.3253, 0.3726, 0.6714], ["Al", 0.0914, 0.5194, 0.6919], ["O", 0.4985, 0.7058, 0.9526], ["O", 0.4952, 0.0425, 0.8969], ["O", 0.9452, 0.7855, 0.9592], ["O", 0.7985, 0.7443, 0.5957], ["O", 0.0546, 0.7572, 0.7984], ["O", 0.9746, 0.0284, 0.9064], ["O", 0.0221, 0.034, 0.4756], ["O", 0.9439, 0.5584, 0.577], ["Y", 0.1673, 0.5963, 0.7812], ["O", 0.4085, 0.1168, 0.55], ["Al", 0.346, 0.6987, 0.8444], ["Al", 0.028, 0.7986, 0.6842], ["Al", 0.5624, 0.6088, 0.6448], ["O", 0.541, 0.4619, 0.9211], ["O", 0.5633, 0.5311, 0.4686], ["Al", 0.539, 0.1922, 0.9112], ["O", 0.4724, 0.9771, 0.4706], ["O", 0.8934, 0.2233, 0.5437], ["O", 0.5201, 0.896, 0.5507], ["Al", 0.6118, 0.624, 0.5086], ["Y", 0.814, 0.0962, 0.5005], ["O", 0.785, 0.4248, 0.8927], ["Al", 0.6096, 0.6067, 0.8366], ["O", 0.5729, 0.0856, 0.6893], ["Y", 0.8651, 0.629, 0.9124], ["O", 0.1949, 0.4716, 0.7309], ["O", 0.036, 0.5487, 0.8943], ["O", 0.7544, 0.6437, 0.8571], ["O", 0.7845, 0.2051, 0.6509], ["Y", 0.3913, 0.4559, 0.5666], ["O", 0.134, 0.1435, 0.5483], ["O", 0.0088, 0.0028, 0.8107], ["O", 0.3001, 0.7386, 0.4807], ["O", 0.9597, 0.4356, 0.7009], ["O", 0.8695, 0.8848, 0.4488], ["Y", 0.4669, 0.2953, 0.7992], ["Al", 0.7248, 0.8042, 0.6405], ["Al", 0.5065, 0.0183, 0.8429], ["O", 0.7929, 0.9269, 0.5353], ["O", 0.7212, 0.6162, 0.6532], ["Al", 0.8933, 0.9073, 0.9263], ["Al", 0.2725, 0.1417, 0.5772], ["Al", 0.1617, 0.0723, 0.4999], ["O", 0.6532, 0.2647, 0.9477], ["O", 0.0355, 0.2617, 0.9564], ["Al", 0.8471, 0.9131, 0.7188], ["O", 0.7712, 0.2833, 0.4748], ["O", 0.4791, 0.6403, 0.8678], ["Al", 0.9095, 0.4367, 0.7531], ["Al", 0.0288, 0.9439, 0.8622], ["O", 0.6243, 0.213, 0.7668], ["O", 0.1168, 0.2466, 0.8587], ["O", 0.606, 0.4538, 0.8221], ["O", 0.927, 0.8225, 0.8786], ["O", 0.646, 0.9857, 0.8186], ["Y", 0.8717, 0.687, 0.8043], ["Al", 0.1889, 0.5945, 0.895], ["Y", 0.7965, 0.1367, 0.7863], ["O", 0.9918, 0.075, 0.6137], ["O", 0.6001, 0.0944, 0.9946], ["O", 0.1188, 0.6433, 0.9803], ["O", 0.2646, 0.271, 0.7739], ["Al", 0.0788, 0.9501, 0.6015], ["O", 0.2921, 0.5398, 0.9365], ["O", 0.4468, 0.3245, 0.73], ["O", 0.5904, 0.2041, 0.6108], ["Al", 0.6686, 0.0978, 0.6435], ["O", 0.7083, 0.7325, 0.4823], ["Al", 0.6318, 0.8629, 0.7853], ["Al", 0.4751, 0.7647, 0.577], ["Al", 0.2636, 0.3269, 0.7218], ["O", 0.0104, 0.9007, 0.727], ["Y", 0.8219, 0.4038, 0.5266], ["Al", 0.4688, 0.4248, 0.68], ["Y", 0.127, 0.1461, 0.9168], ["Al", 0.4122, 0.982, 0.5194], ["O", 0.2355, 0.0121, 0.6067], ["O", 0.377, 0.3829, 0.4504], ["O", 0.2473, 0.561, 0.8446], ["O", 0.5277, 0.3502, 0.5413], ["O", 0.732, 0.5824, 0.5419], ["O", 0.6482, 0.105, 0.5383], ["Al", 0.1983, 0.3343, 0.6399], ["O", 0.9912, 0.4963, 0.7987], ["Y", 0.9788, 0.3796, 0.8556]]}, "definitions": "The barrier for holes is the channel's valence edge less the insulator's, and that for electrons is the insulator's conduction edge less the channel's. By our own rule, the glass's valence edge passes over one filled level for every 20 anions, which in oxides usually puts it 0.2 to 0.7 eV under the highest, and with nitrogen can put it further. Its conduction edge passes over up to as many empty levels that are spread over fewer than ten atoms.", "run_times": ["r²SCAN and HSE06 on the channel's crystal in our DFT code (8 atoms): 40 s on 16 vCPUs (AMD EPYC).", "melt, quench and vibrations of the glass with PET-MAD, 6 runs (115 atoms): 1,015 to 2,264 s each on 4 vCPUs (AMD EPYC, Intel Xeon).", "r²SCAN relaxation of the glass in our DFT code, 6 runs (115 atoms): 102 to 998 s each on 16 vCPUs (AMD EPYC, Intel Xeon).", "levels of the glass in our DFT code, once with HSE06 and twice with dielectric-dependent PBE0, 6 runs (115 atoms): 194 to 282 s each on 16 vCPUs (AMD EPYC, Intel Xeon).", "melt and quench of the insulator on the channel with PET-MAD, 10 runs (239 atoms): 1,036 to 1,343 s each on 16 vCPUs (AMD EPYC).", "r²SCAN relaxation of the stack in our DFT code, 10 runs (239 atoms): 140 to 410 s each on 16 vCPUs (AMD EPYC, Intel Xeon)."]}